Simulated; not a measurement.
{"formula": "UAs2", "space_group": "P4/nmm", "property": "altermagnetism and spin splitting", "method": {"name": "r²SCAN", "program": "dft", "known_error": "Its classing of a given order agreed with a second analysis for all 137 antiferromagnets in our tests, so it is as sure as the calculated order and structure."}, "notes": ["In the calculated order, spins are opposed in half of the U–U pairs at 3.99 Å and in half at 4.57 Å. The real crystal's pattern can be another.", "The values leave out spin–orbit coupling.", "The remaining notes are on the crystal's structure and ground state.", "A partly filled 5f shell has several states in r²SCAN, and a calculation can end in one that is up to 0.1 eV per atom above the lowest, with another gap and another ranking of the magnetic orders. In our tests, r²SCAN's volumes for metals with moments on uranium ran from 4% too small to 7% too large.", "The moments on uranium are the spins alone, without the orbital moment, which opposes the spin and is usually as large or larger. The real moments on uranium, and their order, may be quite different, and in many such metals they vanish.", "DFT can miss strong correlation in the 5f bands of uranium, so the real states at the Fermi level may be quite different.", "r²SCAN can give a metal moments that are too large, or that the real one lacks, and can choose the wrong order."], "caution": "The crystal's structure or ground state is in some doubt; see the notes after the results.", "structure": {"origin_choice": 2, "cell": {"a": 3.987, "c": 8.269}, "sites": [["U", "2c", 0.25, 0.25, 0.2823], ["As", "2a", 0.75, 0.25, 0], ["As", "2c", 0.25, 0.25, 0.6387]], "relaxed_in": "r²SCAN", "starting_structure": "a measured one from the Crystallography Open Database"}, "values": {"is_altermagnet": false, "largest_spin_moment_within_a_sphere_μB": 1.91}, "measured": ["Measured: ordered moment 1.61 μB (for U, neutron diffraction).", "Measured: ordered moment 1.6 μB (for U, 4.2 K).", "Measured: ordered moment 1.61 μB (for U)."], "ground_state": {"method": "r²SCAN", "program": "dft", "energy_above_hull_meV_per_atom": 0, "magnetic_order": "antiferromagnetic"}, "notes_on_the_results": {"notes": ["It isn't an altermagnet, since a translation takes one spin's atoms to the other's, which makes the two spins' bands the same at every k-point. None of the orders that were searched is one.", "The remaining notes are on the crystal's structure and ground state.", "In its magnetic order, a distortion strains the crystal by up to 1.4% and shifts atoms by up to 0.05 Å, which is averaged out in the structure that is given."]}}